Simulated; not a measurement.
{"formula": "Cu2BeSiTe4", "space_group": "I-42m", "property": "phonon spectrum", "method": {"name": "harmonic phonons by finite displacements in r²SCAN+rVV10", "program": "The DFT code for the forces and phonopy 4.13 for the interpolation, with our own scripts for the force constants and sums", "known_error": "In our tests of r²SCAN on insulators without moments, the highest optical frequency at Γ, without any longitudinal shift, was typically 1.3% from the measured one (91 crystals) and the entropy at 298 K 1.2% (62), with nine in ten within about 6 and 4%, but one soft polar mode was 30% too low."}, "notes": ["The force constants are from frozen waves at 4 distinct wavevectors, on a superlattice that is at least 11 Å across.", "The LO–TO splitting is from Born charges and ε∞ found by perturbation theory with r²SCAN.", "The optical frequencies at Γ are without the shift of the longitudinal modes.", "The sums over the modes are given whether or not the crystal survives to each temperature, and leave out anharmonicity and thermal expansion.", "An instability between the calculated wavevectors could be missed, as could a weak one to a uniform strain.", "The Debye temperature is that of a Debye spectrum with the same mean frequency, and can lie far from the usual one, which rests on the sound waves.", "The dispersion's lines are in the reciprocal axes of the conventional cell, and run from Γ up to the wave that doubles the primitive cell. A point with * is interpolated, which is least sure for the lowest branches, and can make a real mode imaginary. At ζ = 0 the longitudinal modes have their shift for that direction.", "Wavevectors q are in the reciprocal axes of the conventional cell.", "The values leave out spin–orbit coupling.", "The remaining notes are on the crystal's structure and ground state.", "The ground state's two gaps alone don't show whether spin–orbit coupling has inverted the bands.", "r²SCAN+rVV10 puts Cu's and Ag's filled d levels too high, so such a compound's gap is typically 0.6 to 1.1 eV too narrow, and can close.", "With spin–orbit coupling a gap in r²SCAN+rVV10 is usually too narrow, unless the bands are inverted, so it needn't be nearer the real one than the gap without."], "structure": {"cell": {"a": 5.786, "c": 11.838}, "sites": [["Cu", "4d", 0, 0.5, 0.25], ["Be", "2a", 0, 0, 0], ["Si", "2b", 0, 0, 0.5], ["Te", "8i", 0.244, 0.244, 0.1245]], "relaxed_in": "r²SCAN+rVV10", "starting_structure": "a calculated one, made by putting other elements into a structure from the Materials Project or the Crystallography Open Database and relaxing it with the learned potential PET-OMat"}, "values": {"has_imaginary_modes": false, "highest_frequency_cm-1": 475, "optical_frequencies_at_gamma_cm-1": [67, 67, 78, 92, 92, 109, 135, 148, 156, 169, 172, 172, 187, 187, 202, 317, 319, 319, 392, 392, 468], "highest_longitudinal_frequency_at_gamma_cm-1": 475, "frequencies_at_zone_boundary_cm-1": {"q = (1/2, 1/2, 0)": [41, 49, 53, 54, 56, 67, 86, 88, 126, 126, 146, 150, 172, 176, 186, 188, 188, 194, 328, 330, 346, 391, 406, 457], "q = (0, 0, 1)": [49, 49, 60, 67, 67, 75, 75, 84, 103, 103, 150, 166, 175, 175, 182, 187, 187, 196, 319, 319, 319, 405, 405, 475], "q = (1/2, 0, 1/2)": [59, 59, 63, 64, 81, 83, 95, 97, 106, 120, 137, 141, 171, 172, 185, 186, 194, 194, 321, 327, 334, 396, 397, 428]}, "dispersion_cm-1": {"(ζ, 0, 0)": {"ζ = 0": [0, 0, 0, 67, 67, 78, 92, 92, 109, 135, 148, 156, 169, 172, 172, 187, 187, 202, 317, 319, 332, 392, 401, 468], "ζ = 1/4*": [33, 38, 53, 72, 77, 79, 81, 90, 108, 131, 145, 150, 168, 173, 175, 188, 189, 200, 318, 321, 333, 394, 400, 449], "ζ = 1/2*": [57, 58, 62, 63, 84, 87, 92, 98, 104, 124, 132, 142, 170, 176, 181, 189, 191, 195, 321, 327, 335, 395, 398, 428], "ζ = 3/4*": [52, 56, 62, 73, 73, 76, 82, 90, 106, 112, 141, 151, 173, 180, 184, 186, 190, 195, 319, 325, 328, 399, 401, 454], "ζ = 1": [49, 49, 60, 67, 67, 75, 75, 84, 103, 103, 150, 166, 175, 175, 182, 187, 187, 196, 319, 319, 319, 405, 405, 475]}, "(ζ, ζ, 0)": {"ζ = 0": [0, 0, 0, 67, 67, 78, 92, 92, 109, 135, 148, 156, 169, 172, 172, 187, 187, 202, 317, 319, 332, 392, 401, 468], "ζ = 1/8*": [18, 26, 43, 69, 75, 78, 86, 89, 109, 134, 147, 153, 169, 172, 173, 187, 189, 201, 318, 320, 332, 394, 400, 459], "ζ = 1/4*": [33, 51, 67, 70, 71, 76, 77, 93, 103, 135, 146, 146, 170, 173, 177, 187, 192, 198, 324, 325, 332, 397, 399, 445], "ζ = 3/8*": [44, 54, 58, 60, 69, 69, 74, 91, 115, 133, 145, 148, 172, 175, 182, 186, 193, 194, 328, 328, 340, 393, 404, 450], "ζ = 1/2": [41, 49, 53, 54, 56, 67, 86, 88, 126, 126, 146, 150, 172, 176, 186, 188, 188, 194, 328, 330, 346, 391, 406, 457]}, "(0, 0, ζ)": {"ζ = 0": [0, 0, 0, 67, 67, 78, 92, 92, 109, 135, 148, 156, 170, 172, 172, 187, 187, 202, 319, 319, 319, 392, 392, 475], "ζ = 1/4*": [18, 18, 28, 67, 67, 75, 90, 90, 104, 138, 151, 151, 172, 172, 173, 187, 187, 201, 319, 319, 319, 394, 394, 475], "ζ = 1/2*": [33, 33, 56, 67, 67, 69, 84, 84, 95, 136, 146, 157, 173, 173, 178, 187, 187, 200, 319, 320, 320, 398, 398, 475], "ζ = 3/4*": [45, 45, 63, 67, 67, 78, 78, 81, 87, 122, 149, 163, 174, 174, 181, 187, 187, 197, 319, 320, 320, 403, 403, 475], "ζ = 1": [49, 49, 60, 67, 67, 75, 75, 84, 103, 103, 150, 166, 175, 175, 182, 187, 187, 196, 319, 319, 319, 405, 405, 475]}}, "density_of_states": {"bin_width_cm-1": 25, "percent_of_modes": [0, 4, 16, 13, 4, 11, 7, 18, 0, 0, 0, 0, 5, 8, 0, 7, 1, 3, 1]}, "mean_frequency_cm-1": 183, "mean_frequency_by_element_cm-1": {"Cu": 140, "Be": 397, "Si": 306, "Te": 121}, "debye_temperature_of_the_mean_frequency_K": 351, "widest_gap_cm-1": 115, "branch_groups": [{"branches": 18, "range_cm-1": [0, 202], "kinetic_energy_percent": {"Te": 64, "Cu": 33}}, {"branches": 3, "range_cm-1": [317, 346], "kinetic_energy_percent": {"Si": 84, "Te": 11}}, {"branches": 2, "range_cm-1": [391, 406], "kinetic_energy_percent": {"Be": 91}}, {"branches": 1, "range_cm-1": [428, 475], "kinetic_energy_percent": {"Be": 91}}], "zero_point_energy_meV_per_atom": 34.1, "vibrational_free_energy_meV_per_atom": {"50 K": 33, "100 K": 29, "200 K": 8, "298 K": -23, "600 K": -160, "1000 K": -401}, "vibrational_entropy_J_per_K_mol_atoms": {"50 K": 5.0, "100 K": 13.2, "200 K": 25.9, "298 K": 34.7, "600 K": 51.3, "1000 K": 63.9}, "isochoric_heat_capacity_J_per_K_mol_atoms": {"50 K": 8.4, "100 K": 15.3, "200 K": 21.0, "298 K": 22.9, "600 K": 24.4, "1000 K": 24.7}, "isochoric_specific_heat_at_298_K_J_per_g_K": 0.272, "mean_on_site_force_constant_N_per_m": {"Cu": 85, "Be": 86, "Si": 166, "Te": 141}, "rms_displacement_along_one_axis_at_298_K_Å": {"Cu": 0.117, "Be": 0.112, "Si": 0.094, "Te": 0.094}, "rms_displacement_along_one_axis_at_0_K_Å": {"Cu": 0.05, "Be": 0.073, "Si": 0.05, "Te": 0.038}, "rms_displacement_by_axis_at_298_K_Å": {"Cu": {"c": 0.115, "perpendicular to c": 0.118}, "Be": {"c": 0.111, "perpendicular to c": 0.112}, "Si": {"c": 0.093, "perpendicular to c": 0.094}, "Te": {"c": 0.092, "perpendicular to c": 0.096}}}, "ground_state": {"method": "r²SCAN+rVV10", "program": "dft", "energy_above_hull_meV_per_atom": 33, "magnetic_order": "none"}, "notes_on_the_results": {"notes": ["The zone's boundary is listed only where a wave doubles the cell. The softest mode there has 61% of its kinetic energy on Te and 39% on Cu, and moves the atoms mostly perpendicular to c. Cu moves furthest."]}, "run_times": {"this_property": ["r²SCAN+rVV10 single point (8 atoms, 256 k-points): 21 s on 4 vCPUs (AMD EPYC).", "r²SCAN+rVV10 single point, 34 runs: from 15 s (8 atoms, 256 k-points) to 42 s (16 atoms, 128 k-points) on 16 vCPUs (AMD EPYC), summing to 16 min.", "r²SCAN DFPT permittivity and Born charges with their ground state (8 atoms, 200 k-points, further k-points of its own for the field's response): 3.0 min on 4 vCPUs (Intel Xeon 6975P-C).", "phonopy, phonon spectrum and thermal properties from given force constants (8 atoms): 2 s on 4 vCPUs (Intel Xeon).", "phonopy, phonon density of states from given force constants (8 atoms): 2 s on 4 vCPUs (Intel Xeon).", "phonopy, phonon dispersion from given force constants (8 atoms): 1 s on 4 vCPUs (Intel Xeon).", "Together these used 4.5 vCPU-hours."]}}